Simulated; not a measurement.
{"property": "binding energies and charge levels of a defect pair", "host": "rutile GeO₂", "formula": "GeO2", "space_group": "P4_2/mnm", "defect": "Ga on a site of Ge next to Ga on a site of Ge", "symbol": "Ga_Ge–Ga_Ge", "method": "The defects' values and the gaps are calculated by DFT, and not measured. The main ones are the hybrid HSE06's, with PBE0's and r²SCAN's beside them where those were obtained. The program is the DFT code (and for some runs version 0.2.0), a plane-wave PAW code, at 420 eV, with one mean-value k-point in each supercell. In every functional the cell is held at r²SCAN's lattice, and the host's sites and the distances between them are r²SCAN's. At each charge r²SCAN relaxed many starts in the small cell (sites, bonds made or broken, spins and random moves), and the best of those in the main cell. HSE06 then relaxed the best few at the charges that might be stable, with further starts where a carrier might settle on one atom. PBE0, whose gap is wider, relaxed HSE06's lowest states again. Charged cells have Kumagai and Oba's correction (Phys. Rev. B 89, 195205), by our own code, with the static permittivity. Band edges are the perfect crystal's in the same functional, a hybrid's from a coarse mesh plus r²SCAN's change to a fine one, and they aren't shifted to the measured gap. As a check of the size, r²SCAN's lowest structures were relaxed again in the large cell. There is no spin–orbit coupling, dispersion term or vibrational energy. Each run's spin is collinear and fixed. Open shells with no net spin were tried only on dangling bonds in a covalent crystal, or where some moments had turned over by themselves. Holes on separate anions were mostly tried only with parallel spins, so their net spin is undecided.", "known_error": "Against 60 measured levels of pairs, most of them in Si and none a deep one in an oxide, this method's HSE06 missed by 0.09 eV on average and by at most 0.42, so close levels or spins may be in the wrong order, and 14 of the 60 came out metastable or at or beyond a band's edge. Against 18 measured binding energies HSE06 missed by 0.21 eV on average and by at most 0.74, nearly always binding too strongly. Other functionals' values weren't checked against measurements. Levels in wide-gap oxides and nitrides are probably less sure, since they move with the share of exact exchange. The large cell moved about 95% of r²SCAN's levels and bindings by 0.09 eV or less, though it tends to move a layered host's further. Searching 61 defects again, with three times the random moves, found a lower state in HSE06 for 5 of them, by 0.2 to 0.5 eV, and at 7 of 183 stable charges.", "definitions": "The two parts are nearest neighbours of their kinds of site, and an interstitial lies beside its partner or on an atom beside it. A binding energy is the separate parts' energy less the pair's, so it's positive where they attract. At a fixed charge the parts share it in the cheapest way that their counted states allow, which may leave a hole (h⁺) or an electron (e⁻) to the crystal. At a given Fermi level each has its own stable charge, and electrons come and go at that level. A neutral defect is the lowest of its neutral state and its charged ones with their carriers given to the crystal, at the band's edge or self-trapped. Each charge has the lowest sites, shape and spin that were found for it, so a level may join states on unlike sites. Levels are thermodynamic. Stable charges, structures and unlabelled values are HSE06's. A level at or just beyond an edge is of a localised state, and may lie inside the real gap, above all where HSE06's is too narrow. Another functional's values are for the same charges, from its own valence band, and may lie outside its own gap. They're left out where no such state was obtained in it, or its lowest isn't counted. A state isn't counted if a carrier has over 30% of its weight spread on the far half of the atoms, so shallow, hydrogen-like levels are missing, and such a donor or acceptor shows as charged across the gap. Nor is one in which the host breaks down at an extreme charge, by joining its anions with more holes than the parts bring or by further atoms leaving their sites, though most that have a milder charge's shape do count, as do most pairs with v_O at +2. Such states weren't searched in full. A state's energy is its cell's less the perfect cell's, with its electrons exchanged at the valence band's top and no reservoir for its atoms. Its nearest atoms are in Å from its middle. An atom's moment is the spin in its share of the cell, which can be a neighbour's dangling bond's. A small v is a vacancy.", "notes_with_values_in_HSE06_unless_they_name_another_method": [], "band_gap_eV": {"HSE06": 3.74, "PBE0": 4.47, "r2SCAN": 2.52}, "binding_energies": {"at_fixed_charge": [{"reaction": "Ga_Ge(0) + Ga_Ge(0) → Ga_Ge–Ga_Ge(0)", "binding_eV": {"HSE06": 0.24, "PBE0": 0.24}}, {"reaction": "Ga_Ge(-1) + Ga_Ge(0) → Ga_Ge–Ga_Ge(-1)", "binding_eV": {"HSE06": 0.18, "PBE0": 0.18}}, {"reaction": "Ga_Ge(-1) + Ga_Ge(-1) → Ga_Ge–Ga_Ge(-2)", "binding_eV": {"HSE06": -0.37, "PBE0": -0.37, "r2SCAN": -0.37, "r2SCAN_in_the_large_cell": -0.37}}], "by_fermi_level_in_HSE06": [{"fermi_level": "the valence band's top", "reaction": "Ga_Ge(0) + Ga_Ge(0) → Ga_Ge–Ga_Ge(0)", "binding_eV": {"HSE06": 0.24}}, {"fermi_level": "mid-gap", "reaction": "Ga_Ge(-1) + Ga_Ge(-1) → Ga_Ge–Ga_Ge(-2)", "binding_eV": {"HSE06": -0.37}}, {"fermi_level": "the conduction band's bottom", "reaction": "Ga_Ge(-1) + Ga_Ge(-1) → Ga_Ge–Ga_Ge(-2)", "binding_eV": {"HSE06": -0.37}}], "between_neutral_defects_in_HSE06": {"binding_eV": {"HSE06": 0.24}, "with_their_carriers_in_the_crystal": []}, "further_apart_in_r2SCAN": {"charge": -2, "about": "Some pairings beyond nearest neighbours, on the nearest pair's kinds of site, each relaxed once at its spin, with no search. A negative energy means that it's bound more strongly.", "pairings": [{"sites_apart_Å": 4.41, "energy_above_the_nearest_pair_eV": {"r2SCAN": -0.15}}]}}, "stable_charges_in_HSE06": [0, -1, -2], "charge_transition_levels": [{"transition": "(0/-1)", "above_valence_band_eV": {"HSE06": 0.29, "PBE0": 0.68}, "below_conduction_band_in_HSE06_eV": 3.45}, {"transition": "(-1/-2)", "above_valence_band_eV": {"HSE06": 0.79, "PBE0": 1.18, "r2SCAN": 0.27, "r2SCAN_in_the_large_cell": 0.28}, "below_conduction_band_in_HSE06_eV": 2.95}], "parts_alone": {"Ga_Ge": {"stable_charges_in_HSE06": [0, -1], "charge_transition_levels": [{"transition": "(0/-1)", "above_valence_band_eV": {"HSE06": 0.23, "PBE0": 0.62}, "below_conduction_band_in_HSE06_eV": 3.51}]}}, "states": [{"method": "HSE06", "charge": 2, "stable_for_fermi_levels_eV": null, "net_spin_μB": 0, "structure": "One Ga lies on a 6-fold site of Ge, with 6 O at 1.88 to 2.06 Å. One Ga lies on a 6-fold site of Ge, with 6 O at 1.88 to 2.05 Å. Those two atoms are 3.69 Å apart. Its largest moments, in μB, are -0.85 on O, 0.84 on O, 0.83 on O and -0.79 on O. With opposed moments it may be a broken-symmetry stand-in, in which case the true spin state and the gaps to other spins may differ.", "energy_eV": {"HSE06": 1029.104}, "of_which_Kumagai_Oba_correction_eV": 0.403}, {"method": "HSE06", "charge": 1, "stable_for_fermi_levels_eV": null, "net_spin_μB": 1, "structure": "One Ga lies on a 6-fold site of Ge, with 6 O at 1.87 to 2.06 Å. One Ga lies on a 6-fold site of Ge, with 6 O at 1.87 to 2.07 Å. Those two atoms are 3.71 Å apart. Its largest moments, in μB, are -0.85 on O, 0.84 on O and 0.83 on O. With opposed moments it may be a broken-symmetry stand-in, in which case the true spin state and the gaps to other spins may differ.", "energy_eV": {"HSE06": 1028.624}, "of_which_Kumagai_Oba_correction_eV": 0.084}, {"method": "HSE06", "charge": 0, "stable_for_fermi_levels_eV": [0.0, 0.29], "net_spin_μB": 2, "structure": "One Ga lies on a 6-fold site of Ge, with 6 O at 1.87 to 2.08 Å. One Ga lies on a 6-fold site of Ge, with 6 O at 1.89 to 2.06 Å. Those two atoms are 3.73 Å apart. Its largest moments, in μB, are 0.86 on O and 0.83 on O.", "energy_eV": {"HSE06": 1028.529}, "of_which_Kumagai_Oba_correction_eV": 0, "nearest_atoms": ["Ga -1.22 1.22 -0.72", "Ga 1.22 -1.22 0.72", "O -1.96 1.96 -2.25", "O -1.98 1.98 0.81", "O 2.55 -2.55 0.71", "O 0.25 -1.99 2.20", "O 1.99 -0.25 2.20", "O -2.42 -0.30 -0.72", "O 0.30 2.42 -0.72", "O 0.25 -1.97 -0.79", "O 1.97 -0.25 -0.79", "O -0.24 0.24 0.78", "O -0.20 0.20 -2.22"], "next_state_found": {"method": "HSE06", "higher_by_eV": {"HSE06": 0.14}, "net_spin_μB": 2, "structure": "One Ga lies on a 6-fold site of Ge, with 6 O at 1.87 to 2.04 Å. One Ga lies on a 6-fold site of Ge, with 6 O at 1.87 to 2.07 Å. Those two atoms are 3.69 Å apart. Its largest moments, in μB, are 0.86 on O and 0.82 on O."}}, {"method": "HSE06", "charge": -1, "stable_for_fermi_levels_eV": [0.29, 0.79], "net_spin_μB": 1, "structure": "One Ga lies on a 6-fold site of Ge, with 6 O at 1.88 to 2.03 Å. One Ga lies on a 6-fold site of Ge, with 6 O at 1.88 to 2.05 Å. Those two atoms are 3.66 Å apart. Its largest moments, in μB, are 0.85 on O.", "energy_eV": {"HSE06": 1028.82}, "of_which_Kumagai_Oba_correction_eV": 0.171, "nearest_atoms": ["Ga -1.18 1.18 -0.74", "Ga 1.18 -1.18 0.74", "O 2.51 -2.51 0.74", "O -2.01 2.01 -2.22", "O 1.94 -0.20 -0.74", "O 0.20 -1.94 -0.74", "O -2.00 2.00 0.80", "O 1.95 -0.21 2.23", "O 0.21 -1.95 2.23", "O -0.26 0.26 -2.19", "O -2.49 -0.27 -0.68", "O 0.27 2.49 -0.68", "O -0.27 0.27 0.82"], "next_state_found": {"method": "HSE06", "higher_by_eV": {"HSE06": 0.04}, "net_spin_μB": 1, "structure": "One Ga lies on a 6-fold site of Ge, with 6 O at 1.88 to 2.04 Å. One Ga lies on a 6-fold site of Ge, with 6 O at 1.88 to 2.04 Å. Those two atoms are 2.96 Å apart. Its largest moments, in μB, are 0.86 on O."}}, {"method": "HSE06", "charge": -2, "stable_for_fermi_levels_eV": [0.79, 3.74], "net_spin_μB": 0, "structure": "One Ga lies on a 6-fold site of Ge, with 6 O at 1.89 to 1.98 Å. One Ga lies on a 6-fold site of Ge, with 6 O at 1.91 to 2.00 Å. Those two atoms are 3.40 Å apart.", "energy_eV": {"HSE06": 1029.606}, "of_which_Kumagai_Oba_correction_eV": 0.621, "nearest_atoms": ["Ga -1.09 1.09 -0.71", "Ga 1.09 -1.09 0.71", "O -0.26 0.26 0.77", "O -0.23 0.23 -2.22", "O 0.24 -1.99 -0.79", "O 1.99 -0.24 -0.79", "O 0.25 -2.00 2.21", "O 2.00 -0.25 2.21", "O -1.97 1.97 -2.21", "O -1.99 1.99 0.77", "O 0.30 2.49 -0.73", "O -2.49 -0.30 -0.73", "O 2.50 -2.50 0.71"], "next_state_found": {"method": "HSE06", "higher_by_eV": {"HSE06": 0.15}, "net_spin_μB": 0, "structure": "One Ga lies on a 6-fold site of Ge, with 6 O at 1.90 to 1.98 Å. One Ga lies on a 6-fold site of Ge, with 6 O at 1.90 to 1.98 Å. Those two atoms are 2.83 Å apart."}}], "search": {"charges_tried": [-4, -3, -2, -1, 0, 1, 2], "r2SCAN_relaxations_in_the_small_cell": 308, "r2SCAN_relaxations_in_the_main_cell": 29, "HSE06_relaxations": 42}, "host_crystal": {"lattice": "relaxed in r²SCAN", "primitive_cell_Å": ["0.0000 0.0000 2.8698", "4.4105 0.0000 0.0000", "0.0000 4.4105 0.0000"], "atoms_Å": ["Ge 0.0000 0.0000 0.0000", "Ge 2.2052 2.2052 1.4349", "O 1.3496 1.3496 0.0000", "O 3.0609 3.0609 0.0000", "O 0.8556 3.5549 1.4349", "O 3.5549 0.8556 1.4349"], "static_permittivity_in_r2SCAN_xx_yy_zz": [14.1, 14.1, 10.4], "supercells": {"small": {"atoms": 84, "nearest_image_Å": 9.7}, "main": {"atoms": 144, "nearest_image_Å": 12.3, "matrix": [[3, 0, 2], [-3, 2, 0], [-3, 0, 2]], "k_point": [0.23, -0.23, 0.25]}, "large": {"atoms": 360, "nearest_image_Å": 16.4}}}, "run_times": ["search of many r²SCAN relaxations, four at a time, in the small cell, 8 runs (84 atoms): 563 to 1,206 s each on 16 vCPUs (AMD EPYC, Intel Xeon).", "r²SCAN relaxation, in the main cell, 31 runs: 38 to 223 s each on 8 vCPUs (AMD EPYC, Intel Xeon).", "HSE06 band edges, in the primitive cell (6 atoms): 9 s on 32 vCPUs (AMD EPYC).", "r²SCAN band edges, in the primitive cell, 2 runs (6 atoms): 5 to 11 s each on 32 vCPUs (AMD EPYC).", "HSE06 relaxation, in the main cell, 43 runs: 5 to 265 s each on one H100.", "r²SCAN relaxation, in the large cell, 5 runs: 5 to 11 s each on one H100.", "PBE0 relaxation, in the main cell, 5 runs: 5 to 10 s each on one H100.", "PBE0 band edges, in the primitive cell (6 atoms): 12 s on 32 vCPUs (AMD EPYC)."]}